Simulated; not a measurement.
{"formula": "Li4P2S6", "space_group": "P-3m1", "property": "point defect", "of": {"defect": "interstitial H"}, "method": {"name": "HSE06 supercell at one k-point, with the atoms held where r²SCAN left them after a search in PBEsol, and corrected for its size", "program": "VASP 6.6.1, with our DFT code for the band gap and the permittivities, and pydefect 0.10.1 for the correction", "known_error": "Hydrogen's levels were 0.09 eV from measured ones on average in eight semiconductors, though in wide gaps it came out deep where a shallow state is also seen."}, "notes": ["Charges from +1 to −3 were calculated, in a supercell of 72 atoms whose images lie 10.5 Å apart. There, at one mean-value k-point, away from Γ, VASP relaxed 19 defect structures with PBEsol, and then, with r²SCAN, the best at each charge that the defect held. A relaxation stops, often at its first step in the second functional, once it is predicted to gain under 4 meV more in the first or 8 meV in the second, and that gain is counted. One that runs out of steps may have up to 50 meV left. The size correction (after Kumagai and Oba) uses a static permittivity of 9.2 to 11.3 by axis.", "The study in r²SCAN has these doubts. A charge more negative than −1 would be unusual for this defect, and isn't counted. Its last electrons may be trapped on the host's atoms beside it. Whether a charge more negative than −1 is stable isn't known, since that turns on an energy that this method can't give. The hybrid ran only on its structures, so a level beside a charge of −2 isn't settled here either.", "Only its likeliest places were calculated, so a lower one may have been missed. Only the nearest neighbours are listed, so longer bonds may be left out.", "The remaining notes are on the crystal's structure and ground state.", "The gap in r²SCAN is typically 20 to 30% too narrow, by our tests."], "caution": "Some of these results are doubtful; see the notes after them.", "structure": {"cell": {"a": 10.541, "c": 6.608}, "sites": [["Li", "6g", 0.3331, 0, 0], ["Li", "6h", 0.3335, 0, 0.5], ["P", "2c", 0, 0, 0.3302], ["P", "2d", "1/3", "2/3", 0.1654], ["P", "2d", "1/3", "2/3", 0.8239], ["S", "6i", 0.1082, 0.8918, 0.7412], ["S", "6i", 0.2253, 0.7747, 0.2392], ["S", "6i", 0.4416, 0.5584, 0.7534]], "relaxed_in": "r²SCAN", "starting_structure": "a calculated one from the Materials Cloud three-dimensional crystals database, as copied in the data set Massive Atomic Diversity"}, "values": {"host_band_gap_eV": 3.72, "stable_charges": [1, -1], "further_charges_may_be_stable": true, "transition_levels": [{"charges": "+1/-1", "above_valence_band_eV": 1.77, "below_conduction_band_eV": 1.96}]}, "ground_state": {"method": "r²SCAN", "program": "our DFT code", "energy_above_hull_meV_per_atom": 0, "magnetic_order": "none"}, "notes_on_the_results": {"notes": ["VASP then ran HSE06 on five of the defect's structures and on the perfect cell, with the atoms held. Those are the states that were stable in r²SCAN or might become so, and the hybrid hasn't tested any other charge. The valence-band top is the perfect cell's highest level, moved by r²SCAN's step from its k-point to the true top, and the gap of 3.7 eV is HSE06's by our DFT code.", "As the Fermi level rises through the gap, the defect's charge goes from +1 to −1. (+1/−1) lies 1.77 eV above the valence-band top and 1.96 eV below the conduction-band bottom. It takes more than one electron at once (negative U), and there the charge 0 lies 0.31 eV higher.", "Counting from the valence-band top, the study from r²SCAN's energies, in the same gap, has (+1/−1) at 1.73 eV; (−1/−2) at 3.70 eV. Not all of that study's levels are settled.", "At a charge of +1, it has 1 S at 1.39 Å. At a charge of −1, it has 1 P at 1.39 Å.", "HSE06 often makes so wide a gap too narrow, by a few tenths of an eV or, in the widest, by over 2 eV, so levels may lie further from one edge or both than is given, and one just inside the true gap may be missed.", "The remaining notes are on the crystal's structure and ground state.", "Learned potentials relaxed some other structures of this formula and put them higher, and DFT didn't calculate them, so one may still be lower."]}, "run_times": {"this_property": ["Our DFT code, r²SCAN single point (36 atoms, 18 k-points): 13 s on 4 vCPUs (Intel Xeon).", "Our DFT code, HSE06 single point with band energies (36 atoms, 9 k-points, bands at 2 k-points): 2.0 min on 16 vCPUs (Intel Xeon).", "Our DFT code, r²SCAN single point with band energies (36 atoms, 36 k-points, bands at 4 k-points): 13 s on 16 vCPUs (AMD EPYC).", "Our DFT code, r²SCAN DFPT Γ-point phonons, permittivity and Born charges with their ground state (36 atoms, 18 k-points, further k-points of its own for the field's response): 63 s on 16 vCPUs (Intel Xeon).", "pydefect, finite-size charge corrections, 25 runs: 1 to 3 s each on 4 vCPUs (AMD EPYC), summing to 49 s.", "Its runs, timed or not, include those on the perfect crystal, and the semilocal search for the defect's structures."]}}